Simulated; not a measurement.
{"formula": "Mg6In2N", "space_group": "Fm-3m", "property": "phonon-limited electrical resistivity", "method": {"name": "Harmonic phonons and their coupling to the electrons by linear response in r²SCAN, without spin–orbit coupling, and then the Boltzmann equation, whose result our own script scales to the converged plasma energy", "program": "dft", "known_error": "In our tests it gave 0.35 to 1.6 times the measured resistivities of 37 compounds, and typically 0.85 times."}, "notes": ["The mesh of phonons stands for a supercell 12 Å wide. The electrons' smearing of 0.4 eV, with which the phonons were calculated, can hide a weak charge-density wave. For the sums over the Fermi surface, the phonons and their coupling were interpolated onto a much denser mesh.", "The wire is a square one along an edge of the cubic cell, whose walls scatter every electron diffusely. Wires in other directions may differ: in our two tests on cubic metals, they gave up to 7% more in NiAl, and about twice as much in ReO₃.", "The mean free path isn't scaled to the converged plasma energy, and its convergence with the mesh for the Fermi surface wasn't checked. With an eighth of the points on the mesh for the Fermi surface, the resistivity comes out within 1%, and the wire's differs by under 1%. The full mesh's density of states is within 3% of the converged one. The phonons' own mesh wasn't refined.", "In our tests on 20 superconductors, λ in r²SCAN was typically 1.5 times the value inferred from experiment."], "values": {"resistivity_300K_microohm_cm": 15, "resistivity_rise_300K_percent_per_K": 0.37, "resistivity_77K_microohm_cm": 2.3, "resistivity_of_8nm_wire_along_best_of_three_axes_300K_microohm_cm": 27, "current_weighted_mean_free_path_300K_nm": 9.7, "drude_lifetime_300K_fs": 11, "electronic_thermal_conductivity_by_wiedemann_franz_300K_W_per_m_K": 49, "plasma_energy_eV": 5.4, "root_mean_square_fermi_speed_1e6_m_per_s": 0.75, "states_of_both_spins_at_fermi_level_per_eV_per_atom": 0.38, "electron_phonon_coupling_lambda": 0.41, "transport_electron_phonon_coupling": 0.39, "phonon_energy_below_which_half_of_the_transport_coupling_lies_meV": 18, "phonon_energy_below_which_half_of_the_resistivity_at_77K_lies_meV": 10}, "structure": {"cell": {"a": 8.832}, "sites": [["Mg", "24e", 0.244, 0, 0], ["In", "8c", 0.25, 0.25, 0.25], ["N", "4a", 0, 0, 0]], "relaxed_in": "r²SCAN", "starting_structure": "a calculated one from the Alexandria database"}, "ground_state": {"method": "r²SCAN", "program": "dft", "energy_above_hull_meV_per_atom": 38, "magnetic_order": "none"}, "notes_on_the_results": {"notes": ["In μΩ cm, the resistivity is 1207 times the transport coupling, λ_tr, over the square of the plasma energy in eV, times 0.94 for how fully 300 K excites the phonons, and times 0.99 for the rest: the current favours the states that scatter least, and the bands change within kT of the Fermi level. The rise with temperature and the value at 77 K are by Ziman's formula, which at 77 K lay 10 to 80% above the full Boltzmann equation in our tests."]}, "run_times": {"this_property": ["r²SCAN single point, 2 runs (9 atoms): 5 s (4×4×4 k-mesh) and 8 s (8×8×8 k-mesh) on 4 vCPUs (AMD EPYC).", "r²SCAN relaxation (9 atoms, 6×6×6 k-mesh, 2 steps): 7 s on 4 vCPUs (AMD EPYC).", "r²SCAN DFPT electron–phonon coupling with its ground state, Boltzmann resistivity and Eliashberg equations (9 atoms, 6×6×6 k-mesh, 2×2×2 q-mesh, 16×16×16 fine k- and q-mesh): 10 min on 16 vCPUs (AMD EPYC).", "Together these used 2.7 vCPU-hours."]}}